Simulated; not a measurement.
{"formula": "C2H3BF4LiN", "space_group": "P2_1/c", "property": "relaxed structure and formation energy", "method": {"name": "r²SCAN+rVV10", "program": "dft", "known_error": "On molecular and organic crystals with hydrogen in our tests, none with a Hubbard U, it put 14 formation energies 0.1 eV per atom below their measured enthalpies, and made volumes 5% too small, on average. Its competing phases and elements may have used any of our builds. Put on one zero, their energies agreed within 0.13 meV per atom in nine of ten, but about one magnetic run in fifty ended in another state."}, "notes": ["The hull is built from a list of measured and predicted phases of these elements, in the same method. Most of those were relaxed by a learned potential and then loosely by DFT, which in a few left the potential's cell as it was.", "The formation energy leaves out zero-point energy, which matters with so much hydrogen.", "An organic compound can lie far above the hull and still keep, since its bonds change only over high barriers.", "The groups are judged by their atoms' distances, and leave out bonds to metals.", "A label such as C1 counts that element's sites, in the structure's order.", "Our list of phases has no other structure of this formula, so none was compared.", "The gap in r²SCAN+rVV10 is typically 20 to 30% too narrow, by our tests."], "values": {"formation_energy_eV_per_atom": -1.609, "energy_above_hull_meV_per_atom": 178, "cohesive_energy_eV_per_atom": 4.83, "band_gap_eV": 7.68, "gap_is_direct": false, "least_direct_gap_eV": 7.69, "density_g_per_cm3": 1.73, "volume_Å3_per_atom": 10.78, "magnetic_order": "none", "covalent_groups_of_non_metals_per_formula_unit": {"BF4": 1, "C2H3N": 1}, "dimensions_of_bonding": 2, "is_polar": false, "nearest_neighbours_Å": {"C–H": 1.09, "C–N": 1.15, "B–F": 1.37, "Li–F": 1.86}, "neighbours": {"Li": "3 F (1 at 1.86, 1 at 1.87 and 1 at 1.88 Å) and 1 N at 1.98 Å [LiF₃N tetrahedron, angles 101 to 124°]", "B": "4 F (1 at 1.37 and 3 at 1.41 Å)", "C1": "1 N at 1.15 Å and 1 C at 1.44 Å (N–C–C 179°)", "C2": "3 H at 1.09 Å and 1 C at 1.44 Å", "N": "1 C at 1.15 Å and 1 Li at 1.98 Å", "H1, H2 and H3": "1 C at 1.09 Å", "F1, F2 and F3": "1 B at 1.41 Å and 1 Li at 1.86 to 1.88 Å", "F4": "1 B at 1.37 Å"}, "lowest_mixture_of_other_formulas": [{"formula": "BNH3F3", "space_group": "Pbca", "share_of_atoms": 0.667, "formation_energy_eV_per_atom": -1.88, "structure_is_from": "the Materials Project"}, {"formula": "LiF", "space_group": "Fm-3m", "share_of_atoms": 0.167, "formation_energy_eV_per_atom": -3.201, "structure_is_from": "the Materials Project"}, {"formula": "C", "share_of_atoms": 0.167}], "energy_above_that_mixture_meV_per_atom": 178}, "measured": ["Measured at 110 K: a = 7.825 Å, b = 8.819 Å, c = 8.293 Å and β = 95.57° (Seo et al., Acta Crystallographica E, 2011; COD 2229976). The relaxed volume is 9.1% smaller. In the measured cell, the relaxed fractional coordinates put every atom but H within 0.21 Å of its measured place, and every H within 0.28 Å. A measured place of H is often rough, above all where it was found with X-rays, which hardly see H and put it too near the atom that it is bonded to.", "Measured: volume 11.87 Å³/atom (110 K, diffraction)."], "structure": {"cell": {"a": 7.588, "b": 8.522, "c": 8.064, "beta": 97.06}, "sites": [["Li", "4e", 0.0885, 0.1116, 0.2662], ["B", "4e", 0.2011, 0.0812, 0.6426], ["C", "4e", 0.2857, 0.6139, 0.5453], ["C", "4e", 0.3851, 0.7255, 0.4606], ["N", "4e", 0.2071, 0.5246, 0.6143], ["H", "4e", 0.2946, 0.7011, 0.8788], ["H", "4e", 0.4738, 0.6631, 0.3867], ["H", "4e", 0.4648, 0.7012, 0.0518], ["F", "4e", 0.067, 0.1885, 0.6739], ["F", "4e", 0.1385, 0.5712, 0.1724], ["F", "4e", 0.2283, 0.0928, 0.4735], ["F", "4e", 0.3562, 0.1111, 0.7444]], "relaxed_in": "r²SCAN+rVV10", "before_relaxation": {"source": "a measured one from the Crystallography Open Database", "space_group": "P2_1/c", "cell": {"a": 7.825, "b": 8.819, "c": 8.293, "beta": 95.57}, "sites": [["Li", "4e", 0.0962, 0.1076, 0.2753], ["B", "4e", 0.1966, 0.0898, 0.6464], ["C", "4e", 0.2895, 0.6124, 0.5561], ["C", "4e", 0.3854, 0.718, 0.4649], ["N", "4e", 0.2154, 0.5296, 0.6292], ["H", "4e", 0.309, 0.711, 0.908], ["H", "4e", 0.447, 0.664, 0.392], ["H", "4e", 0.461, 0.723, 0.033], ["F", "4e", 0.0768, 0.2015, 0.6797], ["F", "4e", 0.1265, 0.5519, 0.1799], ["F", "4e", 0.2199, 0.0964, 0.4811], ["F", "4e", 0.3493, 0.1115, 0.7372]]}}, "notes_on_the_results": {"notes": ["DFT reaches this structure both by itself and after a learned potential has taken the relaxation's first steps. No distortion of lower symmetry was looked for, except any that an order of spins or orbitals brings, so the crystal may be unstable against one.", "Its volume ends 9% smaller than in the measured structure from which it began. The calculation leaves out thermal and zero-point expansion.", "Through its 1 N and 3 F, Li shares corners with 3 B. Through its 4 F, B shares corners with 3 Li. That count leaves out C.", "The strongest bonds, judged by their lengths, form layers, and the shortest contact between those is H–F at 2.54 Å. Between atoms other than H it is C–F at 3.02 Å.", "The formation energy is relative to bcc Li, α-rhombohedral B, graphite, N₂ molecules, H₂ molecules and F₂ molecules.", "The relaxed crystal is itself among the listed phases, and the Materials Project or the COD lists a sample in its space group.", "No moments survive from a start with parallel spins.", "The band gap is indirect, from a point near k = (0.23, 0, 0.19) to the zone-boundary point k = (0.5, 0, 0). At their nearest, the two edges' k-points lie 0.25 Å⁻¹ apart. The least direct gap lies at the zone-boundary point k = (0.5, 0, 0). Here k is in the reciprocal axes of the conventional cell."]}, "run_times": {"relaxation_and_ground_state": ["The learned potential PET-MAD, first guess at the structure, which DFT may not use (48 atoms): 20 s on 4 vCPUs (Intel Xeon).", "r²SCAN+rVV10 single point, 2 runs (48 atoms, 3×3×3 k-mesh, spin-polarised): 12 to 13 s each on 16 vCPUs (AMD EPYC).", "r²SCAN+rVV10 relaxation, 3 runs (48 atoms): from 21 s (12 k-points, 10 steps) to 33 s (3×3×3 k-mesh, 12 steps) on 16 vCPUs (AMD EPYC), summing to 76 s.", "r²SCAN+rVV10 single point with band energies, 3 runs (48 atoms, 3×3×3 k-mesh): from 15 s (bands at 17 k-points) to 23 s (bands at 45 k-points) on 16 vCPUs (AMD EPYC), summing to 57 s.", "Together these used 43 vCPU-minutes."]}}